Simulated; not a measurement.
{"formula": "Zn2P2S7", "space_group": "C2", "property": "refractive index and optical absorption", "method": {"name": "r²SCAN by independent particles, moved to HSE06's gap, without excitons, local fields, phonons or spin–orbit coupling", "program": "dft", "known_error": "In our tests on 54 crystals with direct gaps over 1.2 eV, it missed the refractive index measured below the gap by 3% on average, while Abbe numbers were about a quarter too high, and absorption near the edge was often only half the measured."}, "notes": ["The onsets share the error of HSE06's gap. In our tests on 150 semiconductors to which it gave 1 to 4 eV, HSE06 missed the measured gap by 0.3 eV on average, and was up to about 1 eV too narrow in ionic ones.", "Coordinates of k are in the reciprocal axes of the conventional cell.", "The remaining notes are on the crystal's structure and ground state.", "The gap in r²SCAN is typically 20 to 30% too narrow, by our tests."], "structure": {"cell": {"a": 10.647, "b": 5.617, "c": 8.294, "beta": 105.78}, "sites": [["Zn", "4c", 0.2048, 0, 0.6484], ["P", "4c", 0.0771, 0.9723, 0.2096], ["S", "2a", 0, 0.204, 0], ["S", "4c", 0.0525, 0.7617, 0.7252], ["S", "4c", 0.1356, 0.2301, 0.3968], ["S", "4c", 0.2201, 0.789, 0.1506]], "relaxed_in": "r²SCAN", "starting_structure": "a calculated one from the Open Quantum Materials Database"}, "values": {"refractive_index_at_long_wavelengths": 2.34, "electronic_permittivity": 5.47, "refractive_index_at_589_nm": 2.44, "refractive_index_at_589_nm_by_polarisation": {"at 27° from a": 2.42, "along b": 2.43, "at 11° from c": 2.48}, "birefringence_at_long_wavelengths": 0.06, "birefringence_at_589_nm": 0.062, "abbe_number": 17, "onset_of_direct_absorption_at_1_per_μm_eV": 3.69, "onset_above_band_gap_eV": 0.28, "onset_of_direct_absorption_at_10_per_μm_eV": 4.1, "direct_absorption_at_589_nm_per_μm": 0, "efficiency_of_an_ideal_solar_cell_0.5_μm_thick_by_direct_absorption_percent": 0.6}, "ground_state": {"method": "r²SCAN", "program": "dft", "energy_above_hull_meV_per_atom": 9, "magnetic_order": "none"}, "notes_on_the_results": {"notes": ["Every transition is moved up by 0.74 eV, which makes the least direct gap 3.53 eV, as in HSE06. The band gap in HSE06 is 3.40 eV, and without phonons nothing is absorbed between the two.", "The transition across r²SCAN's least direct gap, at the zone-boundary point k = (1, 0, −0.5), is weak: its Kane energy 2|p|²/m is 0.04 eV, as a mean over polarisations. The first transition at that point whose mean Kane energy is 1 eV or more lies 1.14 eV higher.", "Some polarisation reaches 1 per μm at 3.67 eV, and at 3.77 eV all of them do, a spread of 0.10 eV. The first polarisation lies at 38° from c and the last along b, 90° apart.", "Up to 11 eV, the mean ε₂, smoothed, has peaks of 9.0 at 6.0 eV and 6.8 at 8.5 eV."]}, "run_times": {"this_property": ["HSE06 single point with band energies (11 atoms, 48 k-points, bands at 4 k-points): 24 s on 16 vCPUs (AMD EPYC).", "r²SCAN single point with independent-particle optics, 2 runs (11 atoms, 72 k-points): 20 s (1 k-point for the optics, 22 empty bands) and 5.5 min (46 empty bands) on 4 vCPUs (AMD EPYC).", "Together these used 30 vCPU-minutes."]}}